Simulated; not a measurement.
{"formula": "Mg6AgGa3", "space_group": "P2_1/m", "property": "Bader charges", "method": {"name": "r²SCAN, with Bader's analysis of the density", "program": "our DFT code", "known_error": "In our tests on over 100 crystals, our DFT code's and VASP's mean charges of an element differed by 0.01 e in the median, and by about 0.3 e at most, in perchlorates, where our DFT code's match a calculation with all the electrons."}, "notes": ["Sites are numbered by element in the order of the structure's list, and are given only where an element's atoms differ by 0.05 e or more.", "A Bader charge is not an oxidation state: in a salt it's usually smaller, and in an alloy it also counts how the atoms share the space.", "Our own script averages the atoms' charges, and gives any maximum of the density on a bond between two like atoms of a non-metal or metalloid to those atoms.", "Electrons between the atoms, as in an electride, count as an atom's unless the density has a maximum there."], "values": {"mean_charges_e": {"Mg": 1.43, "Ag": -2.18, "Ga": -2.13}, "charges_of_unlike_sites_e": {"Mg1": 1.47, "Mg2": 1.51, "Mg3": 1.25, "Mg4": 1.42, "Mg5": 1.48, "Mg6": 1.45, "Ga1": -1.55, "Ga2": -2.89, "Ga3": -1.96}, "mean_basin_volumes_Å3": {"Mg": 7.6, "Ag": 35.8, "Ga": 36.3}}, "structure": {"cell": {"a": 7.998, "b": 4.852, "c": 10.585, "beta": 111.78}, "sites": [["Mg", "2e", 0.0304, 0.25, 0.4259], ["Mg", "2e", 0.2457, 0.25, 0.0108], ["Mg", "2e", 0.3491, 0.25, 0.3374], ["Mg", "2e", 0.412, 0.25, 0.6363], ["Mg", "2e", 0.6509, 0.25, 0.2061], ["Mg", "2e", 0.8336, 0.25, 0.8336], ["Ag", "2e", 0.5436, 0.25, 0.9225], ["Ga", "2e", 0.1062, 0.25, 0.7229], ["Ga", "2e", 0.728, 0.25, 0.5262], ["Ga", "2e", 0.9598, 0.25, 0.1328]], "relaxed_in": "r²SCAN", "starting_structure": "a calculated one from the Alexandria database"}, "ground_state": {"method": "r²SCAN", "program": "our DFT code", "energy_above_hull_meV_per_atom": 46, "magnetic_order": "none"}, "run_times": {"this_property": ["Our DFT code, r²SCAN single point with Bader charges (20 atoms, 240 k-points): 18 s on 16 vCPUs (AMD EPYC)."]}}